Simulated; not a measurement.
{"formula": "Ba2HfTiN4", "space_group": "P4mm", "property": "lattice thermal conductivity", "of": {"temperature_K": 600}, "method": {"name": "the phonons' Boltzmann equation with three-phonon, four-phonon and isotope scattering, and wave-like tunnelling between branches, on forces from r²SCAN", "program": "The DFT code, phono3py 4.13 and FourPhonon 1.3, with our own scripts for the force constants", "known_error": "In our test of r²SCAN near 300 K on 44 crystals that are bonded in three dimensions, it lay typically 13% above single crystals' measured values and 50% above polycrystals', and one in ten was off by a factor of 2."}, "notes": ["Hf and Ti are ordered here on sites with like surroundings, over which a real sample may mix them at random. The conductivity is the ordered model's. Scattering by disorder is left out, so the disordered alloy's may be several times lower, above all where it mixes unlike masses.", "The conductivity is a mean over directions, for the perfect lattice as it is at 0 K, whether or not that survives to this temperature.", "The force constants were fitted to the forces in 140 randomly displaced supercells, with Born charges found by perturbation theory with r²SCAN.", "The strongest bonds set the cubic forces' share, which says little of a loosely held atom.", "The carriers' medians are weighted by the heat that each mode carries, and that of the free path needn't be the product of the other two. These medians follow whichever modes still carry the heat, so more scattering can raise them.", "Branches are counted from the lowest at each wavevector.", "The phonons' mesh has 1,183 wavevectors, and a listed mode's share of the heat is that of all its equivalent wavevectors together. The modes nearest Γ also stand for the longer waves that the mesh misses, so their shares, and those of the lowest frequencies, depend on the mesh.", "Tunnelling between branches is in the conductivity, and is left out of the shares of the heat and of the medians.", "An element's sites are numbered in the order in which the structure lists them.", "Wavevectors q are in the reciprocal axes of the conventional cell.", "The values leave out spin–orbit coupling.", "The remaining notes are on the crystal's structure and ground state.", "The gap in r²SCAN is typically 20 to 30% too narrow, by our tests."], "values": {"conductivity_W_per_m_K": 3.4, "conductivity_by_axis_W_per_m_K": {"a": 3.8, "b": 3.8, "c": 2.4}, "isotopically_pure_conductivity_W_per_m_K": 3.4, "conductivity_in_100_nm_grains_W_per_m_K": 2.8, "conductivity_by_axis_within_one_100_nm_grain_W_per_m_K": {"a": 3.2, "b": 3.2, "c": 1.9}, "frequency_below_which_heat_is_carried_in_100_nm_grains_cm-1": {"50%": 81, "90%": 433}, "percent_of_heat_by_the_lowest_three_branches_in_100_nm_grains": 48, "lattice_thermal_diffusivity_mm2_per_s": 1.5, "isochoric_heat_capacity_MJ_per_m3_K": 2.3, "heat_carriers": {"median_free_path_nm": 9.0, "median_speed_km_per_s": 2.3, "median_lifetime_ps": 4.6, "percent_of_heat_capacity_that_carries_half_the_heat": 2.6}, "frequency_below_which_heat_is_carried_cm-1": {"50%": 67, "90%": 398}, "percent_of_heat_by_frequency_cm-1": {"0 to 100": 67, "100 to 200": 13, "200 to 300": 5, "300 to 400": 5, "400 to 500": 4, "500 to 600": 3, "over 600": 2}, "percent_of_heat_by_branch": {"1": 23, "2": 16, "3": 17, "4": 5, "5": 8, "6": 3, "7 to 24": 27}, "modes_that_carry_the_most_heat": [{"branch": 3, "at": "q = (1/13, 0, 0)", "equivalent_wavevectors": 4, "frequency_cm-1": 31, "speed_km_per_s": 4.8, "lifetime_ps": 25, "percent_of_heat": 3.8}, {"branch": 1, "at": "q = (1/13, 0, 0)", "equivalent_wavevectors": 4, "frequency_cm-1": 15, "speed_km_per_s": 2.5, "lifetime_ps": 74, "percent_of_heat": 3.1}, {"branch": 3, "at": "q = (1/13, 0, 1/7)", "equivalent_wavevectors": 8, "frequency_cm-1": 40, "speed_km_per_s": 4.6, "lifetime_ps": 13, "percent_of_heat": 3.1}, {"branch": 2, "at": "q = (1/13, 0, 1/7)", "equivalent_wavevectors": 8, "frequency_cm-1": 28, "speed_km_per_s": 3.4, "lifetime_ps": 17, "percent_of_heat": 2.0}, {"branch": 3, "at": "q = (0, 0, 1/7)", "equivalent_wavevectors": 2, "frequency_cm-1": 26, "speed_km_per_s": 4.5, "lifetime_ps": 31, "percent_of_heat": 1.8}, {"branch": 3, "at": "q = (1/13, 1/13, 1/7)", "equivalent_wavevectors": 8, "frequency_cm-1": 56, "speed_km_per_s": 4.8, "lifetime_ps": 7.4, "percent_of_heat": 1.7}, {"branch": 2, "at": "q = (1/13, 0, 0)", "equivalent_wavevectors": 4, "frequency_cm-1": 25, "speed_km_per_s": 3.6, "lifetime_ps": 19, "percent_of_heat": 1.7}, {"branch": 1, "at": "q = (1/13, 0, 1/7)", "equivalent_wavevectors": 8, "frequency_cm-1": 21, "speed_km_per_s": 2.4, "lifetime_ps": 26, "percent_of_heat": 1.6}], "heat_capacity_weighted_anharmonic_linewidth_percent_of_frequency": 3.7, "cubic_forces_at_classical_thermal_displacements_percent_of_harmonic": 20, "four_phonon_percent_of_heat_carrying_phonons_scattering": 15, "tunnelling_percent_of_conductivity": 9}, "structure": {"cell": {"a": 4.055, "c": 8.242}, "sites": [["Ba", "1a", 0, 0, 0], ["Ba", "1b", 0.5, 0.5, 0.3194], ["Hf", "1a", 0, 0, 0.5911], ["Ti", "1b", 0.5, 0.5, 0.7571], ["N", "1a", 0, 0, 0.3499], ["N", "1b", 0.5, 0.5, 0.976], ["N", "2c", 0.5, 0, 0.6834]], "relaxed_in": "r²SCAN", "starting_structure": "a calculated one from the Open Quantum Materials Database"}, "ground_state": {"method": "r²SCAN", "program": "dft", "energy_above_hull_meV_per_atom": 6, "magnetic_order": "none"}, "notes_on_the_results": {"notes": ["The conductivity would be 18% higher without four-phonon scattering, and 2% lower in the relaxation-time approximation.", "Our own correction for the longest sound waves, which phono3py's mesh samples poorly, gives 9% of the conductivity.", "The grains' walls are taken to scatter every phonon. The conductivity in grains includes 0.31 W/(m K) of tunnelling, which was calculated again with the walls' scattering added to the modes' widths. The values by axis within one grain include tunnelling.", "Tunnelling isn't calculated again for the mean values without four-phonon scattering and with one isotope of each element, but is held at 0.31 W/(m K).", "By the fitted force constants, the lowest optical mode at Γ is 80 cm⁻¹, moving the atoms mostly perpendicular to c, with 97% of its kinetic energy on Ba (54% on Ba2 and 43% on Ba1); and the lowest mode of the waves that double the cell, at Z, is 40 cm⁻¹, moving the atoms mostly perpendicular to c, with 49% of its kinetic energy on Hf, 27% on Ba (17% on Ba2 and 10% on Ba1), 14% on N and 10% on Ti. Under 40 cm⁻¹ the fit can be off by tens of cm⁻¹, and can hide a weak instability. A mode can be low because its atoms are heavy, so these shares needn't show which atom is held most loosely.", "A separate calculation of its harmonic spectrum, by frozen waves, found no imaginary mode at its own wavevectors."]}, "run_times": {"this_property": ["Drawing of randomly displaced supercells: 1 s on 4 vCPUs (Intel Xeon).", "r²SCAN single point, 126 runs: from 8 s (24 atoms, 12 k-points) to 40 s (32 atoms, 12 k-points) on 4 vCPUs, summing to 38 min.", "r²SCAN single point, 18 runs: from 8 s (40 atoms, 12 k-points) to 21 s (40 atoms, 3×3×3 k-mesh) on 16 vCPUs (AMD EPYC), summing to 3.5 min.", "r²SCAN DFPT permittivity and Born charges with their ground state (8 atoms, 192 k-points, further k-points of its own for the field's response): 18 s on 16 vCPUs (AMD EPYC).", "phono3py and FourPhonon, phonon Boltzmann transport with three-phonon scattering and randomly sampled four-phonon processes, after a fit of force constants to given forces (8 atoms, 1,183 three-phonon q-points): 3.1 min on 16 vCPUs (AMD EPYC).", "Together these used 4.4 vCPU-hours."]}}